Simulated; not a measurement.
{"formula": "NbAs", "space_group": "P6_3/mmc", "property": "optical response and colour of a metal", "method": {"name": "r²SCAN", "program": "dft", "known_error": "In our tests on 21 metals, its reflectance near 633 nm missed the measured one by 4 percentage points in the median, but by 19 to 28 in copper, TiN and AuAl₂, and in an earlier test by 38 in VN."}, "notes": ["The spectrum is that of independent particles, without local fields or spin–orbit coupling. The free electrons' damping isn't calculated, but taken as 0.1 eV. The transitions between bands are smeared by 0.1 eV, and their lifetimes, which would smooth peaks and dips, are left out.", "A reflectance is a flat surface's at normal incidence, and the colour is that of its mirror reflection in daylight. They and ε are means over polarisations. The film is free-standing and has that mean ε, and the sunlight is AM1.5G. The sphere is far smaller than the wavelength, and a value for a range is a mean over photon energy.", "The lowest plasmon is taken as the first energy at which ε₁ rises through zero with an ε₂ under 2, or under 5 if that zero is sharp. The strongest peak of energy loss can lie far higher. Over 8 eV ε₁ often grazes zero, so the plasmon can be many eV wide, and another zero could have counted. Its energy hasn't been tested against measurement."], "values": {"unscreened_plasma_energy_of_free_electrons_eV": 3.07, "polarisation_of_plasmon_and_onset": "none, as they are those of the mean ε", "lowest_plasmon_eV": 20.84, "interband_onset_eV": null, "reflectance_percent": {"450 nm": 50, "550 nm": 52, "633 nm": 54, "650 nm": 56}, "permittivity_at_633_nm": {"ε1": -1.7, "ε2": 19}, "interband_ε2": {"0.5 eV": 55, "0.75 eV": 46, "1 eV": 42, "1.25 eV": 43, "1.5 eV": 37, "2 eV": 18, "3 eV": 15, "5 eV": 12}, "plasmonic_quality_−ε1/ε2_at_633_nm": 0.09, "colour_CIELAB": {"L*": 78, "a*": 0, "b*": 2, "C*": 2}, "sunlight_absorbed_by_an_opaque_piece_percent": 42, "daylight_through_a_10_nm_film_percent": 24, "width_of_hyperbolic_range_eV": 0.0, "absorption_of_a_small_sphere_in_water_um2_per_um3": {"400 to 700 nm": 14, "700 to 1350 nm": 4.1}, "mean_interband_ε2_from_800_to_2500_nm": 44}, "structure": {"cell": {"a": 3.412, "c": 6.974}, "sites": [["Nb", "2a", 0, 0, 0], ["As", "2c", "1/3", "2/3", 0.25]], "relaxed_in": "r²SCAN", "starting_structure": "a calculated one from the Alexandria database"}, "ground_state": {"method": "r²SCAN", "program": "dft", "energy_above_hull_meV_per_atom": 77, "magnetic_order": "none"}, "notes_on_the_results": {"notes": ["The free electrons' plasma energy is 3.07 eV (3.0 across c and 3.1 along c). The mean ε₁ first rises through zero at 0.47 eV, but with an ε₂ of 65 that is too damped to count as a plasmon. The lowest zero that is sharp, or has little loss, is the plasmon at 20.84 eV.", "Up to 8 eV, the mean ε₂ of the transitions between bands has a local peak of 12 at 5.6 eV. It is already over 1 at 0.3 eV, the lowest energy that is looked at, so no onset is given. A clear window, in which it stays under 1 just above the plasmon, is looked for only where the plasmon lies under 5 eV.", "At 633 nm, by axis, ε is 2.8 + 17i across c and −11 + 21i along c. Depending on the polarisation, it reflects 49% across c and 66% along c, a contrast of 17 points.", "The absorption of a small sphere of it in water has no strong, clear peak between 0.5 and 5 eV, but rises to 39 μm² per μm³ by 5 eV. The sphere's plasmon needs ε₁ near −3.5 and a small ε₂.", "From 1.81 eV to 2.92 eV, ε₁ is negative for one polarisation and positive for another, and that is the widest of several such stretches. But to count as hyperbolic it has to be larger in size than ε₂ in both, and no such range is 0.05 eV wide. Within that stretch it comes nearest at 2.14 eV, where ε is 5.0 + 18i across c and −5.7 + 20i along c.", "The remaining notes are on the crystal's structure and ground state.", "The crystal lies 77 meV per atom above another structure of this formula, a measured one (COD 1537320) in space group I4_1md."]}, "run_times": {"this_property": ["r²SCAN single point with independent-particle optics (4 atoms, 1,183 k-points, 32 empty bands): 4.6 min on 4 vCPUs (AMD EPYC)."]}}